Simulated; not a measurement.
{"formula": "Sr2Rh3Sb2", "space_group": "C2/m", "property": "Bader charges", "method": {"name": "r²SCAN, with Bader's analysis of the density", "program": "our DFT code", "known_error": "In our tests on over 100 crystals, our DFT code's and VASP's mean charges of an element differed by 0.01 e in the median, and by about 0.3 e at most, in perchlorates, where our DFT code's match a calculation with all the electrons."}, "notes": ["Sites are numbered by element in the order of the structure's list, and are given only where an element's atoms differ by 0.05 e or more.", "A Bader charge is not an oxidation state: in a salt it's usually smaller, and in an alloy it also counts how the atoms share the space.", "Our own script averages the atoms' charges, and gives any maximum of the density on a bond between two like atoms of a non-metal or metalloid to those atoms.", "Electrons between the atoms, as in an electride, count as an atom's unless the density has a maximum there.", "The values leave out spin–orbit coupling."], "values": {"mean_charges_e": {"Sr": 1.36, "Rh": -0.76, "Sb": -0.23}, "charges_of_unlike_sites_e": {"Rh1": -0.71, "Rh2": -0.78}, "mean_basin_volumes_Å3": {"Sr": 19.9, "Rh": 24.1, "Sb": 26.3}}, "structure": {"cell": {"a": 11.865, "b": 4.162, "c": 7.324, "beta": 114.33}, "sites": [["Sr", "4i", 0.3722, 0, 0.2539], ["Rh", "2a", 0, 0, 0], ["Rh", "4i", 0.1575, 0, 0.4334], ["Sb", "4i", 0.3599, 0, 0.7815]], "relaxed_in": "r²SCAN", "starting_structure": "a calculated one from the Alexandria database"}, "ground_state": {"method": "r²SCAN", "program": "our DFT code", "energy_above_hull_meV_per_atom": 118, "magnetic_order": "none"}, "run_times": {"this_property": ["Our DFT code, r²SCAN single point with Bader charges (7 atoms, 576 k-points): 14 s on 16 vCPUs (AMD EPYC)."]}}